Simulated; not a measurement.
{"formula": "TaFeIrGa", "space_group": "F-43m", "property": "plasma frequency and Fermi velocity", "method": {"name": "r²SCAN", "program": "The DFT code and BoltzTraP2 26.3.1", "known_error": "In our tests on 28 metals, its plasma frequencies missed the measured ones by 13% in the median and were mostly too high, most of all in the magnets Fe and FeSn, at 1.7 and 2.6 times the measured."}, "notes": ["BoltzTraP2 interpolated the bands from 432 irreducible k-points. The sums over the Fermi surface are at 300 K, without spin–orbit coupling, averaged over magnetic domains. The plasma frequency is Drude's, unscreened. All electrons are taken to have one mean free path λ, which isn't calculated. Correlations that make electrons heavier are left out.", "These are the figures of the magnetic order that is given, and can change much with that order.", "The remaining notes are on the crystal's structure and ground state.", "r²SCAN puts the magnetic metals Cr, Fe and Co too low in energy beside many of their compounds, so one that has been made can seem unstable, most of all where that element is among its competing phases.", "r²SCAN can give a metal moments that are too large, or that the real one lacks, and can choose the wrong order."], "caution": "The crystal's structure or ground state is in some doubt; see the notes after the results.", "values": {"plasma_frequency_eV": 3.0, "rms_fermi_velocity_1e5_m_per_s": 4.15, "resistivity_times_mean_free_path_1e-16_ohm_m2": 23.5}, "structure": {"cell": {"a": 6.121}, "sites": [["Ta", "4a", 0, 0, 0], ["Fe", "4c", 0.25, 0.25, 0.25], ["Ir", "4d", 0.75, 0.75, 0.75], ["Ga", "4b", 0.5, 0.5, 0.5]], "relaxed_in": "r²SCAN", "starting_structure": "a calculated one from the Open Quantum Materials Database"}, "ground_state": {"method": "r²SCAN", "program": "dft", "energy_above_hull_meV_per_atom": 20, "magnetic_order": "antiferromagnetic"}, "notes_on_the_results": {"notes": ["On their own k-mesh, these sums have 0.29 states per eV and atom at the Fermi level.", "The remaining notes are on the crystal's structure and ground state.", "In its magnetic order, a distortion strains the crystal by up to 0.9%, which is averaged out in the structure that is given."]}, "run_times": {"this_property": ["r²SCAN single point with band energies, 5 runs (8 atoms, 768 k-points, spin-polarised): from 25 s (bands at 75 k-points) to 41 s (bands at 320 k-points) on 16 vCPUs (AMD EPYC), summing to 2.5 min.", "BoltzTraP2, band interpolation and Boltzmann transport, 3 runs (8 atoms, 6 bands): from 6 s (75 irreducible k-points) to 6 s (432 irreducible k-points) on 4 vCPUs (AMD EPYC), summing to 18 s.", "Together these used 41 vCPU-minutes."]}}